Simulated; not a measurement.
{"formula": "Sr2YAlTe5", "space_group": "Cmc2_1", "property": "point defect", "of": {"defect": "Te vacancy", "site": ["Te", "4a", 0, 0.5014, 0.4177]}, "method": {"name": "HSE06 supercell at one k-point, with the atoms held where r²SCAN+rVV10 left them after a search in PBEsol, and corrected for its size", "program": "VASP 6.6.1, with our DFT code for the band gap and the permittivities, and pydefect 0.10.1 for the correction", "known_error": "Seven anion vacancies' levels were 0.5 eV from measured ones on average."}, "notes": ["Only the nearest neighbours are listed, so longer bonds may be left out.", "The remaining notes are on the crystal's structure and ground state.", "The gap in r²SCAN+rVV10 is typically 20 to 30% too narrow, by our tests.", "With spin–orbit coupling a gap in r²SCAN+rVV10 is usually too narrow, so it needn't be nearer the real one than the gap without."], "caution": "Some of these results are doubtful; see the notes after them.", "structure": {"cell": {"a": 4.361, "b": 19.802, "c": 13.788}, "sites": [["Sr", "4a", 0, 0.1196, 0], ["Sr", "4a", 0, 0.1237, 0.3566], ["Y", "4a", 0, 0.2044, 0.6563], ["Al", "4a", 0, 0.4393, 0.255], ["Te", "4a", 0, 0.0429, 0.6451], ["Te", "4a", 0, 0.2945, 0.0046], ["Te", "4a", 0, 0.3124, 0.3172], ["Te", "4a", 0, 0.3554, 0.6767], ["Te", "4a", 0, 0.5014, 0.4177]], "relaxed_in": "r²SCAN+rVV10", "starting_structure": "a calculated one from the Alexandria database"}, "values": {"host_band_gap_eV": 1.76, "stable_charges": [2, 0], "further_charges_may_be_stable": true, "transition_levels": [{"charges": "+2/0", "above_valence_band_eV": 0.84, "below_conduction_band_eV": 0.93}]}, "ground_state": {"method": "r²SCAN+rVV10", "program": "our DFT code", "energy_above_hull_meV_per_atom": 9, "magnetic_order": "none"}, "notes_on_the_results": {"notes": ["Charges from +2 to 0 were calculated, in a supercell of 54 atoms whose images lie 11.9 Å apart. There, at one mean-value k-point, away from Γ, VASP relaxed eight defect structures with PBEsol, and then, with r²SCAN+rVV10, the best at each charge that the defect held. A relaxation stops, often at its first step in the second functional, once it is predicted to gain under 4 meV more in the first or 8 meV in the second, and that gain is counted. One that runs out of steps may have up to 50 meV left. The size correction (after Kumagai and Oba) uses a static permittivity of 13.4 to 14.5 by axis. Of three sites it is on the one that is lowest at a charge of +2, by 0.20 and 0.87 eV in PBEsol. Its other charges were started only there, and on another site its levels may differ. Of the five sites that Te has, only three were calculated.", "VASP then ran HSE06 on three of the defect's structures and on the perfect cell, with the atoms held. Those are the states that were stable in r²SCAN or might become so, and the hybrid hasn't tested any other charge. The valence-band top is the perfect cell's highest level, moved by r²SCAN's step from its k-point to the true top, and the gap of 1.8 eV is HSE06's by our DFT code. These values leave out spin–orbit coupling, which narrows the ground state's gap by 0.24 eV.", "As the Fermi level rises through the gap, the defect's charge goes from +2 to 0. (+2/0) lies 0.84 eV above the valence-band top and 0.93 eV below the conduction-band bottom. It takes more than one electron at once (negative U), and there the charge +1 lies 0.11 eV higher. No negative state was found to be stable in the gap.", "Counting from the valence-band top, the study from r²SCAN+rVV10's energies, in the same gap, has (+2/0) at 0.75 eV.", "At a charge of +2, one Al atom nearby moves 1.3 Å away from the site, and then has 4 Te at 2.60 to 2.86 Å. At a charge of 0, its nearest Al (at first 2.56 Å away) moves about 0.7 Å inwards.", "No run was made at a negative charge, since the search stops where PBEsol shows no level of the defect's own for more electrons, so such a state isn't ruled out."]}, "run_times": {"this_property": ["Our DFT code, r²SCAN single point, 2 runs (18 atoms): 27 s (20 k-points) and 69 s (80 k-points) on 4 vCPUs (AMD EPYC).", "Our DFT code, r²SCAN single point with band energies (18 atoms, 20 k-points, bands at 54 k-points): 29 s on 16 vCPUs (AMD EPYC).", "Our DFT code, r²SCAN single point with band energies, 3 runs (18 atoms): from 31 s (20 k-points, bands at 10 k-points) to 64 s (60 k-points, bands at 4 k-points) on 4 vCPUs, summing to 2.1 min.", "Our DFT code, HSE06 single point (18 atoms, 24 k-points): 4.6 min on 32 vCPUs (Intel Xeon).", "Our DFT code, r²SCAN DFPT Γ-point phonons, permittivity and Born charges with their ground state (18 atoms, 24 k-points, 162-point k-mesh for the density and further k-points of its own for the field's response): 4.7 min on 16 vCPUs (Intel Xeon).", "pydefect, finite-size charge corrections, 10 runs: 1 to 3 s each on 4 vCPUs, summing to 21 s.", "Its runs, timed or not, include those on the perfect crystal, and the semilocal search for the defect's structures."]}}